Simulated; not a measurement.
{"formula": "Pd5PtZn6", "space_group": "Immm", "property": "orbital make-up of the electronic states", "method": {"name": "r²SCAN, with Löwdin's projections of the states", "program": "our DFT code", "known_error": "In our tests on 61 crystals, our DFT code and VASP agreed within 0.05 eV on a centre and 1 point on a share nine times in ten, but another choice of orbitals often changes a share by 10 to 60% of itself, and typically moves a centre by 0.1 eV, or by 0.3 for an early metal's d and 0.7 for a metal's p."}, "notes": ["Our DFT code projects the states on free atoms' orbitals, made orthogonal by Löwdin's method, and our own script averages over energy, so counts and shares are approximate.", "A shell's centre is the mean energy of the middle 80% of its filled states, over all its element's atoms, and its marks are the means around their 10% and 90% points. Its count includes its share of the bonds, so a formally empty shell has one too.", "In our tests against measurement (in arXiv:1505.05245 and arXiv:2007.11150), r²SCAN put the d states of Zn and Cd 1.6 to 3.2 eV too high.", "Energies are from the Fermi level, and states are counted down to −12 eV, or −17 for Zn 3d. A shell may have gaps between its marks, so its centre is a mean and needn't be a level. Weight in a distant band can pull a mark far out, and the centre too.", "Densities of states are of both spins, and are converged to about 5%, except beside narrow peaks and in dips. Those at the Fermi level are averaged over about 0.1 eV, so beside a steep edge they take in its tail.", "These states are calculated without spin–orbit coupling, which would split Pt 5d."], "caution": "Some of these results are doubtful; see the notes after them.", "values": {"filled_shells": {"Pd 4d": {"electrons_per_atom": 9.6, "centre_eV": -3.35, "lower_mark_eV": -5.6, "upper_mark_eV": -2.0}, "Pt 5d": {"electrons_per_atom": 9.3, "centre_eV": -3.58, "lower_mark_eV": -6.3, "upper_mark_eV": -2.0}, "Zn 3d": {"electrons_per_atom": 10.0, "centre_eV": -7.53, "lower_mark_eV": -7.9, "upper_mark_eV": -6.6}}, "states_at_the_fermi_level_per_eV_per_atom": 0.3, "mean_states_per_eV_per_atom_in_ranges_from_the_fermi_level": {"−1.5 to 0 eV": 0.25, "−0.3 to 0 eV": 0.29, "0 to 0.3 eV": 0.29, "0 to 1.5 eV": 0.29}, "shares_at_the_fermi_level_percent": {"Pd 4d": 26, "Pt 5d": 6, "Zn 3d": 1, "the rest": 67}, "states_at_the_fermi_level_per_eV_per_atom_of_its_element": {"Pd 4d": 0.19, "Pt 5d": 0.22, "Zn 3d": 0.007}}, "structure": {"cell": {"a": 4.381, "b": 5.814, "c": 13.148}, "sites": [["Pd", "2a", 0, 0, 0], ["Pd", "4i", 0, 0, 0.3317], ["Pd", "4j", 0.5, 0, 0.1674], ["Pt", "2d", 0.5, 0, 0.5], ["Zn", "4h", 0, 0.2494, 0.5], ["Zn", "8l", 0, 0.2503, 0.1663]], "relaxed_in": "r²SCAN", "starting_structure": "a calculated one from the Alexandria database"}, "ground_state": {"method": "r²SCAN", "program": "our DFT code", "energy_above_hull_meV_per_atom": 9, "magnetic_order": "none"}, "notes_on_the_results": {"notes": ["Within 1.5 eV of the Fermi level the density of states, per eV and atom and averaged over about 0.1 eV, is highest (0.41) at the lower end of that range. Within 1.5 eV of the Fermi level it is lowest (0.15) at −0.85 eV.", "The rest of the states lies in shells that aren't named, such as most elements' outer s, or in no orbital, as between the atoms. At the Fermi level it is so large that the named shells are a poor description. Most metals' empty p shells aren't projected on, so their neighbours' counts and shares take in part of that weight."]}, "run_times": {"this_property": ["Our DFT code, r²SCAN single point with density of states (12 atoms, 9×9×9 k-mesh, 16×16×16 k-mesh for the density of states): 58 s on 16 vCPUs (AMD EPYC)."]}}